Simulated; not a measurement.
{"formula": "Ba2CaIn3Sn4", "space_group": "P-4m2", "property": "orbital make-up of the electronic states", "method": {"name": "r²SCAN, with Löwdin's projections of the states", "program": "our DFT code", "known_error": "In our tests on 61 crystals, our DFT code and VASP agreed within 0.05 eV on a centre and 1 point on a share nine times in ten, but another choice of orbitals often changes a share by 10 to 60% of itself, and typically moves a centre by 0.1 eV, or by 0.3 for an early metal's d and 0.7 for a metal's p."}, "notes": ["Our DFT code projects the states on free atoms' orbitals, made orthogonal by Löwdin's method, and our own script averages over energy, so counts and shares are approximate.", "A shell's centre is the mean energy of the middle 80% of its filled states, over all its element's atoms, and its marks are the means around their 10% and 90% points. Its count includes its share of the bonds, so a formally empty shell has one too.", "Energies are from the Fermi level, and states are counted down to −17 eV. A shell may have gaps between its marks, so its centre is a mean and needn't be a level. Weight in a distant band can pull a mark far out, and the centre too.", "Densities of states are of both spins, and are converged to about 5%, except beside narrow peaks and in dips. Those at the Fermi level are averaged over about 0.1 eV, so beside a steep edge they take in its tail.", "The rest of the states lies in shells that aren't named, such as most elements' outer s, or in no orbital, as between the atoms. Most metals' empty p shells aren't projected on, so their neighbours' counts and shares take in part of that weight.", "The empty d shells of Ba and Ca are projected on for the shares, and not for the counts.", "The d shells of Ba and Ca are wide enough to take in part of the neighbours' states, so their weight at the Fermi level can be too high.", "These states are calculated without spin–orbit coupling, which would split Ba 5p, In 5p and Sn 5p."], "values": {"filled_shells": {"Ba 5p": {"electrons_per_atom": 6.0, "centre_eV": -14.47, "lower_mark_eV": -14.5, "upper_mark_eV": -14.4}, "In 5s": {"electrons_per_atom": 1.3, "centre_eV": -5.69, "lower_mark_eV": -8.9, "upper_mark_eV": -1.6}, "In 5p": {"electrons_per_atom": 2.2, "centre_eV": -3.31, "lower_mark_eV": -8.2, "upper_mark_eV": -0.8}, "Sn 5s": {"electrons_per_atom": 1.5, "centre_eV": -7.09, "lower_mark_eV": -9.3, "upper_mark_eV": -2.4}, "Sn 5p": {"electrons_per_atom": 3.0, "centre_eV": -2.42, "lower_mark_eV": -6.3, "upper_mark_eV": -0.7}}, "states_at_the_fermi_level_per_eV_per_atom": 0.49, "mean_states_per_eV_per_atom_in_ranges_from_the_fermi_level": {"−1.5 to 0 eV": 0.45, "−0.3 to 0 eV": 0.55, "0 to 0.3 eV": 0.46, "0 to 1.5 eV": 0.52}, "shares_at_the_fermi_level_percent": {"Sn 5p": 27, "In 5p": 20, "Ba 5d": 19, "In 5s": 12, "Ca 3d": 9, "Sn 5s": 8, "the rest": 5}, "states_at_the_fermi_level_per_eV_per_atom_of_its_element": {"Ba 5d": 0.47, "Ca 3d": 0.42, "In 5s": 0.19, "In 5p": 0.34, "Sn 5s": 0.1, "Sn 5p": 0.33}}, "structure": {"cell": {"a": 5.019, "c": 12.924}, "sites": [["Ba", "2g", 0, 0.5, 0.2635], ["Ca", "1a", 0, 0, 0], ["In", "1b", 0.5, 0.5, 0], ["In", "2g", 0, 0.5, 0.6287], ["Sn", "1c", 0.5, 0.5, 0.5], ["Sn", "1d", 0, 0, 0.5], ["Sn", "2g", 0, 0.5, 0.8546]], "relaxed_in": "r²SCAN", "starting_structure": "a calculated one from the Alexandria database"}, "ground_state": {"method": "r²SCAN", "program": "our DFT code", "energy_above_hull_meV_per_atom": 89, "magnetic_order": "none"}, "notes_on_the_results": {"notes": ["Within 1.5 eV of the Fermi level the density of states, per eV and atom and averaged over about 0.1 eV, is highest (0.79) at +1.35 eV. Within 1.5 eV of the Fermi level it is lowest (0.25) at −0.80 eV."]}, "run_times": {"this_property": ["Our DFT code, r²SCAN single point with density of states, 2 runs (10 atoms, 147 k-points, 845-point k-mesh for the density of states): 25 to 39 s each on 16 vCPUs (AMD EPYC).", "Of these, the runs added for the analysis of the shells (methods run: r²SCAN) used 6.7 vCPU-minutes.", "Of these, the runs added for the analysis of the Fermi level (methods run: r²SCAN) used 10 vCPU-minutes.", "A calculation may also rest on runs that weren't added for it."]}}